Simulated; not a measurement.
{"material": "AgMg(110) on TiB(210) (FeB structure)", "family": "metal films on borides", "design": {"metal": "AgMg(110)", "substrate": "TiB(210)"}, "interface": "AgMg(110) on TiB(210) (FeB structure)", "metal_structure": "caesium chloride", "model": "A clean film on a clean face, at 0 K. It is strained to a common cell with at least six of its atoms to a layer, and never to a smaller one or a multiple of that, even where the two lattices match, so it usually meets the face at many different sites. The work of adhesion is the work to part them, or twice the metal's surface energy if that is less. The contact angle follows from it by the Young–Dupré equation.", "method": "r²SCAN+rVV10 with PAW at 450 eV, in the DFT code. The learned potential PET-MAD searched for the face's reconstruction and the film's placing, and DFT relaxed the lowest that it found, with the ceramic's lower half held and the film's outer layers rigid. There is no dipole correction. Each material's crystal and surface energy, and an insulator's band edges, were calculated once beforehand, and aren't among this design's timed runs.", "check_against_measurements": {"summary": "The work of adhesion was compared with published wetting, mostly read at second hand (Samsonov 1973, Passerone 2006 and 2007, and others). Nearly all is of liquid drops, whose works were divided by 0.78, the median ratio of the liquids' measured tensions to the calculated surface energies. On 18 pairs, changes were 1.21 J/m² off, against 1.36 for predicting none. All 18 were calculated to wet fully, though 13 were measured at over 90°, perhaps on oxidised faces. Each value is then twice the metal's surface energy, whatever the substrate. With one disputed pair, Cu on TiB₂, the method is no better than predicting no change. The height is unchecked. Those pairs are all on TiB₂, ZrB₂ and HfB₂, so the other borides are unchecked, as are films of Sb, Bi and compounds.", "properties": {"work of adhesion": {"bar": "missed, with an error in a change of 1.21 J/m² where at most 0.45 was allowed, and 55% of signs right where 80% were needed", "least_change_taken_as_resolved": "1.3 J/m²"}}}, "warnings": ["The film is perfectly ordered, and none of its elements is let gather at a face. Its contact angle is only formal."], "work_of_adhesion_J_per_m2": 2.18, "work_to_part_J_per_m2": 2.38, "work_to_part_before_sides_relax_J_per_m2": 2.64, "work_to_part_by_PET_MAD_J_per_m2": 2.13, "given_back_as_sides_relax_J_per_m2": {"film": 0.19, "ceramic": 0.07}, "contact_angle_degrees": 0, "metal_surface_energy_J_per_m2": 1.09, "ceramic_surface_energy_mean_of_both_faces_J_per_m2": 3.15, "first_layer_above_highest_ceramic_atom_angstrom": 1.97, "first_layer_to_nearest_ceramic_atom": {"Ag–B": {"least_angstrom": 2.25, "mean_angstrom": 2.48, "film_atoms": 5, "film_atoms_near_the_least": 4, "near_means_within_angstrom": 0.35}, "Ag–Ti": {"least_angstrom": 2.67, "mean_angstrom": 2.84, "film_atoms": 5, "film_atoms_near_the_least": 4, "near_means_within_angstrom": 0.35}, "Mg–B": {"least_angstrom": 2.53, "mean_angstrom": 2.64, "film_atoms": 5, "film_atoms_near_the_least": 5, "near_means_within_angstrom": 0.35}, "Mg–Ti": {"least_angstrom": 2.85, "mean_angstrom": 2.93, "film_atoms": 5, "film_atoms_near_the_least": 5, "near_means_within_angstrom": 0.35}}, "in_the_top_angstrom_of_a_cell_of_the_bare_face": "4 B and 4 Ti", "area_angstrom2": 78.4, "film_principal_strains": [0.0479, -0.0214], "angle_as_laid_between_film_shortest_in_plane_bond_and_face_shortest_repeat_degrees": 37.1, "k_mesh": [6, 2, 1], "crystals": ["TiB is indexed in Pnma, with a = 6.091 Å, b = 3.044 Å, c = 4.550 Å, as DFT relaxed it. It started from the Crystallography Open Database's entry 9008946, which PET-MAD relaxed first.", "AgMg is indexed in Pm-3m, with a = 3.288 Å, as DFT relaxed it. It started from the Crystallography Open Database's entry 1509456, which PET-MAD relaxed first."], "structure_relaxed_by_PET_MAD": {"cell_angstrom": [[0.0, 4.55, 0.0], [-17.225, 0.0, 0.0], [0.0, 0.0, 27.094]], "elements": ["B", "B", "B", "B", "Ti", "Ti", "Ti", "Ti", "Ti", "Ti", "Ti", "Ti", "B", "B", "B", "B", "B", "B", "B", "B", "Ti", "Ti", "Ti", "Ti", "Ti", "Ti", "Ti", "Ti", "B", "B", "B", "B", "B", "B", "B", "B", "Ti", "Ti", "Ti", "Ti", "Ti", "Ti", "Ti", "Ti", "B", "B", "B", "B", "B", "B", "B", "B", "Ti", "Ti", "Ti", "Ti", "Ti", "Ti", "Ti", "Ti", "B", "B", "B", "B", "Mg", "Mg", "Mg", "Mg", "Mg", "Ag", "Ag", "Ag", "Ag", "Ag", "Mg", "Mg", "Mg", "Mg", "Mg", "Ag", "Ag", "Ag", "Ag", "Ag", "Mg", "Mg", "Mg", "Mg", "Mg", "Ag", "Ag", "Ag", "Ag", "Ag", "Mg", "Mg", "Mg", "Mg", "Mg", "Ag", "Ag", "Ag", "Ag", "Ag"], "positions_angstrom": [[-2.519, 1.784, 5.5], [-11.131, 1.784, 5.5], [-6.825, 0.492, 5.5], [-15.437, 0.492, 5.5], [-4.529, 0.57, 5.612], [-13.141, 0.57, 5.612], [-0.222, 1.705, 5.612], [-8.835, 1.705, 5.612], [-1.956, 3.985, 6.034], [-10.568, 3.985, 6.034], [-6.262, 2.84, 6.034], [-14.874, 2.84, 6.034], [-3.867, 2.705, 6.2], [-12.479, 2.705, 6.2], [-8.173, 4.12, 6.2], [-16.785, 4.12, 6.2], [-4.717, 1.826, 7.527], [-13.329, 1.826, 7.527], [-0.411, 0.449, 7.527], [-9.023, 0.449, 7.527], [-6.681, 0.561, 7.739], [-15.293, 0.561, 7.739], [-2.375, 1.714, 7.739], [-10.987, 1.714, 7.739], [-4.078, 3.993, 8.168], [-12.69, 3.993, 8.168], [-8.384, 2.832, 8.168], [-16.996, 2.832, 8.168], [-1.742, 4.096, 8.35], [-10.354, 4.096, 8.35], [-6.048, 2.729, 8.35], [-14.66, 2.729, 8.35], [-6.846, 1.82, 9.695], [-15.47, 1.814, 9.7], [-2.549, 0.472, 9.691], [-11.156, 0.443, 9.719], [-0.216, 0.556, 9.883], [-8.819, 0.544, 9.899], [-4.513, 1.744, 9.883], [-13.134, 1.705, 9.914], [-6.22, 4.0, 10.312], [-14.842, 3.974, 10.346], [-1.93, 2.852, 10.305], [-10.518, 2.818, 10.358], [-3.876, 4.126, 10.506], [-12.488, 4.075, 10.544], [-8.174, 2.716, 10.518], [-16.81, 2.726, 10.506], [-4.693, 0.499, 11.863], [-13.338, 0.421, 11.916], [-0.429, 1.833, 11.867], [-8.966, 1.794, 11.898], [-2.364, 0.577, 12.014], [-10.924, 0.484, 12.046], [-6.602, 1.761, 11.999], [-15.308, 1.712, 11.998], [-8.311, 3.955, 12.415], [-17.033, 3.996, 12.371], [-4.048, 2.913, 12.402], [-12.664, 2.788, 12.428], [-1.775, 2.778, 12.544], [-10.318, 2.679, 12.651], [-6.035, 4.132, 12.556], [-14.68, 4.035, 12.649], [-0.566, 6.114, 14.39], [-4.496, 5.453, 14.407], [-8.101, 5.985, 14.531], [-11.245, 6.11, 14.785], [-14.418, 6.074, 14.731], [-2.297, 3.718, 14.638], [-6.144, 3.262, 14.659], [-9.761, 3.811, 14.787], [-12.847, 3.859, 14.985], [-15.958, 3.811, 14.816], [-0.762, 3.675, 16.948], [-4.249, 3.59, 16.879], [-7.76, 3.648, 16.934], [-11.162, 3.693, 17.14], [-14.583, 3.702, 17.147], [-2.507, 5.906, 16.712], [-6.025, 5.873, 16.859], [-9.463, 5.951, 16.988], [-12.884, 5.971, 17.074], [-16.294, 5.98, 16.931], [-0.821, 5.945, 19.27], [-4.266, 5.945, 19.27], [-7.711, 5.945, 19.27], [-11.156, 5.945, 19.27], [-14.601, 5.945, 19.27], [-2.544, 3.67, 19.27], [-5.989, 3.67, 19.27], [-9.434, 3.67, 19.27], [-12.878, 3.67, 19.27], [-16.323, 3.67, 19.27], [-0.821, 3.67, 21.594], [-4.266, 3.67, 21.594], [-7.711, 3.67, 21.594], [-11.156, 3.67, 21.594], [-14.601, 3.67, 21.594], [-2.544, 5.945, 21.594], [-5.989, 5.945, 21.594], [-9.434, 5.945, 21.594], [-12.878, 5.945, 21.594], [-16.323, 5.945, 21.594]]}, "structure_relaxed_by_DFT": {"cell_angstrom": [[0.0, 4.55, 0.0], [-17.225, 0.0, 0.0], [0.0, 0.0, 27.094]], "elements": ["B", "B", "B", "B", "Ti", "Ti", "Ti", "Ti", "Ti", "Ti", "Ti", "Ti", "B", "B", "B", "B", "B", "B", "B", "B", "Ti", "Ti", "Ti", "Ti", "Ti", "Ti", "Ti", "Ti", "B", "B", "B", "B", "B", "B", "B", "B", "Ti", "Ti", "Ti", "Ti", "Ti", "Ti", "Ti", "Ti", "B", "B", "B", "B", "B", "B", "B", "B", "Ti", "Ti", "Ti", "Ti", "Ti", "Ti", "Ti", "Ti", "B", "B", "B", "B", "Mg", "Mg", "Mg", "Mg", "Mg", "Ag", "Ag", "Ag", "Ag", "Ag", "Mg", "Mg", "Mg", "Mg", "Mg", "Ag", "Ag", "Ag", "Ag", "Ag", "Mg", "Mg", "Mg", "Mg", "Mg", "Ag", "Ag", "Ag", "Ag", "Ag", "Mg", "Mg", "Mg", "Mg", "Mg", "Ag", "Ag", "Ag", "Ag", "Ag"], "positions_angstrom": [[-2.519, 1.784, 5.5], [-11.131, 1.784, 5.5], [-6.825, 0.492, 5.5], [-15.437, 0.492, 5.5], [-4.529, 0.57, 5.612], [-13.141, 0.57, 5.612], [-0.222, 1.705, 5.612], [-8.835, 1.705, 5.612], [-1.956, 3.985, 6.034], [-10.568, 3.985, 6.034], [-6.262, 2.84, 6.034], [-14.874, 2.84, 6.034], [-3.867, 2.705, 6.2], [-12.479, 2.705, 6.2], [-8.173, 4.12, 6.2], [-16.785, 4.12, 6.2], [-4.717, 1.826, 7.527], [-13.329, 1.826, 7.527], [-0.411, 0.449, 7.527], [-9.023, 0.449, 7.527], [-6.681, 0.561, 7.739], [-15.293, 0.561, 7.739], [-2.375, 1.714, 7.739], [-10.987, 1.714, 7.739], [-4.078, 3.993, 8.168], [-12.69, 3.993, 8.168], [-8.384, 2.832, 8.168], [-16.996, 2.832, 8.168], [-1.742, 4.096, 8.35], [-10.354, 4.096, 8.35], [-6.048, 2.729, 8.35], [-14.66, 2.729, 8.35], [-6.856, 1.82, 9.687], [-15.479, 1.822, 9.692], [-2.558, 0.465, 9.684], [-11.164, 0.443, 9.716], [-0.236, 0.561, 9.884], [-8.84, 0.548, 9.899], [-4.533, 1.737, 9.882], [-13.155, 1.702, 9.919], [-6.232, 3.996, 10.324], [-14.854, 3.981, 10.364], [-1.943, 2.852, 10.316], [-10.531, 2.819, 10.368], [-3.885, 4.126, 10.503], [-12.498, 4.082, 10.543], [-8.183, 2.707, 10.512], [-16.821, 2.73, 10.502], [-4.693, 0.494, 11.862], [-13.343, 0.431, 11.923], [-0.434, 1.834, 11.86], [-8.966, 1.791, 11.899], [-2.36, 0.584, 11.987], [-10.92, 0.488, 12.042], [-6.604, 1.746, 11.978], [-15.304, 1.72, 11.968], [-8.298, 3.949, 12.398], [-17.033, 3.998, 12.374], [-4.044, 2.904, 12.402], [-12.649, 2.781, 12.418], [-1.779, 2.771, 12.54], [-10.318, 2.676, 12.653], [-6.037, 4.125, 12.55], [-14.681, 4.045, 12.67], [-0.562, 6.107, 14.397], [-4.51, 5.422, 14.39], [-8.215, 6.029, 14.443], [-11.299, 6.1, 14.785], [-14.462, 6.048, 14.681], [-2.245, 3.746, 14.581], [-6.125, 3.204, 14.604], [-9.87, 3.823, 14.695], [-12.902, 3.834, 14.96], [-16.003, 3.782, 14.828], [-0.774, 3.674, 16.925], [-4.254, 3.581, 16.826], [-7.791, 3.66, 16.839], [-11.17, 3.695, 17.093], [-14.601, 3.697, 17.124], [-2.508, 5.896, 16.708], [-6.051, 5.887, 16.837], [-9.469, 5.953, 16.951], [-12.918, 5.966, 17.032], [-16.308, 5.981, 16.904], [-0.829, 5.946, 19.218], [-4.274, 5.946, 19.218], [-7.719, 5.946, 19.218], [-11.164, 5.946, 19.218], [-14.609, 5.946, 19.218], [-2.551, 3.671, 19.218], [-5.996, 3.671, 19.218], [-9.441, 3.671, 19.218], [-12.886, 3.671, 19.218], [-16.331, 3.671, 19.218], [-0.829, 3.671, 21.543], [-4.274, 3.671, 21.543], [-7.719, 3.671, 21.543], [-11.164, 3.671, 21.543], [-14.609, 3.671, 21.543], [-2.551, 5.946, 21.543], [-5.996, 5.946, 21.543], [-9.441, 5.946, 21.543], [-12.886, 5.946, 21.543], [-16.331, 5.946, 21.543]]}, "work_of_adhesion_is_capped": "The calculated work to part is larger than the metal's own work of cohesion, so the work of adhesion is the latter. The work to part is the interface's, and a margin of under about 0.1 J/m² doesn't settle which would break first.", "run_times": ["search of a film's placings with PET-MAD (104 atoms): 57 s on 16 vCPUs (AMD EPYC).", "r²SCAN+rVV10 relaxation of a slab, 5 runs (40 to 104 atoms): 31 to 266 s each on 16 vCPUs (AMD EPYC)."]}